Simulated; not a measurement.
{"formula": "HfZrO4", "space_group": "P-1", "property": "a dopant's or impurity's charge states, levels and formation energy", "of": {"defect": "Gd on Zr's site"}, "series": ["Guests on Zr's site in HfZrO4 (P-1)", "Gd on Zr's site in different crystals"], "results": {"r²SCAN": {"method": {"name": "r²SCAN supercell at one k-point, searched from several starting structures in PBEsol, corrected for its size, and set against HSE06's band edges, with the energies of the states that are stable or nearly so from a larger supercell of 144 atoms, with the 4f electrons of Gd held in the core, as many as Gd³⁺ has", "program": "VASP 6.6.1 for the supercells and the alignment of the band edges, and our DFT code for the host's permittivities, gap in HSE06 and competing phases, with our own scripts for the search, the relaxations and the size correction", "known_error": "As it's run here, 23 levels of single acceptors were 0.20 eV from measured ones on average, or 48% of their mean depth, and mostly too deep. It gave no value for 1 more, which may be the harder ones. The tests of the method as it's run here weren't blind: the calculation, and our rules for which values count, were refined after results on those cases had been seen, though nothing was fitted to them. With earlier builds and no larger supercell, a blind test missed our pass mark on 15 acceptors, whose depths were 0.20 eV from measured ones on average (75% of the mean depth), and mostly too large. Any level at which the 4f shell of Gd gains or loses an electron is missing, and so is any charge that needs one. Localised holes have come out as much as 0.8 eV too deep, which for Zn in Ga₂O₃ was 108% of the measured depth. Formation energies were checked only for 8 interstitial 3d metals in Si, and were 0.43 eV (16%) from measured ones on average, and mostly too low.", "formation_energies": "They are VASP's, all raised by 0.35 eV, which is our DFT code's difference from it on single points at a charge of −1, each with its own elements. That is because VASP's PAW files here are lighter. The codes' difference can change with the guest's valence and bonds, so at another charge most of that shift may not apply."}, "values": {"host_band_gap_in_HSE06_eV": 5.38, "stable_charges": [1, 0, -1], "transition_levels": [{"charges": "+1/0", "rests_on": "the carrier's orbital in the distorted cell without it, which avoids self-interaction", "above_valence_band_eV": 0.66, "below_conduction_band_eV": 4.72}, {"charges": "0/-1", "rests_on": "the carrier's orbital in the distorted cell without it, which avoids self-interaction", "above_valence_band_eV": 0.77, "below_conduction_band_eV": 4.61, "kind": "hole localised at the defect"}], "formation_energy_with_fermi_level_at_valence_band_top_eV": {"+1": 1.54, "-1": 2.97}, "formation_energy_with_fermi_level_in_mid_gap_eV": 0.28, "growth_for_these_energies": {"favours_the_defect": "most", "chemical_potentials_from_elements_at_0_K_eV": {"Gd": -8.05, "Zr": -9.04}, "in_equilibrium_with": ["O₂ gas at 1000 K and 1 bar", "solid ZrO₂ from the Materials Project", "solid HfO₂ from the Materials Project", "solid Gd₂Hf₄O₁₁ (structure from our own calculations)"]}, "unpaired_electrons_outside_4f_shells": {"+1": 0, "0": 1, "-1": 0}, "capture_of_a_carrier": {"charge_before": 0, "captures": "electron", "zero_phonon_line_eV": 4.61, "relaxation_energy_eV": 1.05, "mean_phonon_energy_meV": 49, "huang_rhys_factor": 21.4, "classical_barrier_to_nonradiative_capture_eV": 3.01, "emission_peak_if_radiative_eV": 3.56, "emission_width_at_300_K_eV": 0.62}, "further_charges_may_be_stable": true}, "bader_charges": {"method": "Bader's partition of r²SCAN's density in our DFT code, on VASP's structures and spins, in units of e. They are usually much smaller than formal charges.", "by_the_cell's_charge": {"+1": {"guest": 2.19, "atom_that_it_replaces": 2.69, "nearest_neighbours": [{"element": "O", "count": 7, "mean_charge": -1.19, "in_the_perfect_crystal": -1.36}]}, "−1": {"guest": 2.19, "atom_that_it_replaces": 2.69, "nearest_neighbours": [{"element": "O", "count": 7, "mean_charge": -1.36, "in_the_perfect_crystal": -1.36}]}}}, "second_code": {"method": "Our DFT code repeated the stable states in r²SCAN as single points on VASP's structures and spins, with its own PAW files and its own energies of the elements. It then searched each for a lower electronic state, with the spin free and the atoms held. The structures, the band edges, any change in a larger supercell and any hydrogen-like estimate are taken from the first calculation, so those aren't checked. For a localised carrier only the closed shell at its structure was repeated, since its energy is taken from that.", "levels_above_valence_band": {"(+1/0)": {"VASP_eV": 0.66, "dft_eV": 0.71, "difference_as_percent_of_the_gap": 0.9}, "(0/−1)": {"VASP_eV": 0.77, "dft_eV": 0.77, "difference_as_percent_of_the_gap": 0.0}}, "formation_energy_from_the_elements_in_mid_gap": {"VASP_eV": 0.93, "dft_eV": 1.28, "difference_as_percent": 37.7}, "search_by_charge": {"+1": "It found no state more than 0.05 eV lower.", "−1": "It found no state more than 0.05 eV lower."}}}, "HSE06": {"method": {"name": "HSE06 supercell at one k-point, with the atoms relaxed from where r²SCAN left them after a search in PBEsol, and corrected for its size, with r²SCAN's changes of energy in a larger supercell of 144 atoms, with the 4f electrons of Gd held in the core, as many as Gd³⁺ has", "program": "Our DFT code, after the semilocal runs in VASP 6.6.1, with our own scripts for the search, the relaxations and the size correction", "known_error": "As it's run here, 22 levels of single acceptors were 0.12 eV from measured ones on average, or 29% of their mean depth. It gave no value for 2 more, which may be the harder ones. The tests of the method as it's run here weren't blind: the calculation, and our rules for which values count, were refined after results on those cases had been seen, though nothing was fitted to them. Any level at which the 4f shell of Gd gains or loses an electron is missing, and so is any charge that needs one. It usually binds a localised hole less deeply than the study in r²SCAN does."}, "values": {"host_band_gap_eV": 5.45, "stable_charges": [1, -1], "transition_levels": [{"charges": "+1/-1", "above_valence_band_eV": 0.86, "below_conduction_band_eV": 4.59}], "further_charges_may_be_stable": true}}, "DD-RSH-CAM": {"method": {"name": "DD-RSH-CAM supercell at one k-point, with the atoms relaxed from where r²SCAN left them after a search in PBEsol, and corrected for its size, with r²SCAN's changes of energy in a larger supercell of 144 atoms, with the 4f electrons of Gd held in the core, as many as Gd³⁺ has", "program": "Our DFT code, after the semilocal runs in VASP 6.6.1, with our own scripts for the search, the relaxations and the size correction", "known_error": "As it's run here, 20 levels of single acceptors were 0.53 eV from measured ones on average, or 122% of their mean depth, and mostly too deep. We count that as a miss. It gave no value for 4 more, which may be the harder ones. The tests of the method as it's run here weren't blind: the calculation, and our rules for which values count, were refined after results on those cases had been seen, though nothing was fitted to them. Any level at which the 4f shell of Gd gains or loses an electron is missing, and so is any charge that needs one. Localised holes have come out over 1 eV too deep, which for Li in MgO is over 150% of the measured depth."}, "values": {"host_band_gap_eV": 6.53, "stable_charges": [1, -1], "transition_levels": [{"charges": "+1/-1", "above_valence_band_eV": 1.56, "below_conduction_band_eV": 4.96}], "further_charges_may_be_stable": true}}}, "formation_energy_from_the_elements_in_mid_gap": {"about": "The guest comes from its element at 0 K, and any atom that it replaces returns to its own, so no compound limits their chemical potentials. The Fermi level is in the middle of HSE06's gap, and each method has its own lowest charge there. The elements have r²SCAN's structures and magnetic orders in each method, but for weak moments and moves worth under 0.05 eV, and any change that r²SCAN found in a larger supercell is added in each. Unless it's noted otherwise, the r²SCAN and rev-vdW-DF2 values are VASP's, shifted by our DFT code's difference from it on single points in r²SCAN. The HSE06 value comes from the same code and supercells as its levels, with no dispersion forces. The rev-vdW-DF2 value comes from single points in VASP on r²SCAN's structures and spins, at each charge within 0.5 eV of the lowest in r²SCAN. HSE06's and rev-vdW-DF2's formation energies haven't been checked against measurements. HSE06's value rests on elemental Zr, and a hybrid is poorly suited to a metal with partly filled d bands. The shift of VASP's values is 0.35 eV upwards. The 4f electrons of Gd are held in the core, in the metal too, which may move all these values alike by some tenths of an eV.", "r²SCAN": {"program": "VASP, shifted towards our DFT code", "charge": -1, "energy_eV": 1.28}, "HSE06": {"program": "our DFT code", "charge": -1, "energy_eV": 1.35, "by_charge_with_fermi_level_at_valence_band_top_eV": {"+1": 2.36, "−1": 4.08}}, "rev-vdW-DF2": {"program": "VASP, shifted towards our DFT code", "charge": -1, "energy_eV": 1.22}, "agreement": {"on_the_sign": "they agree", "spread_eV": 0.13, "spread_as_percent_of_the_mean_size": 10}}, "explaining_quantities": {"about": "These are for the first supercell, and the charges that came out stable, except those whose energy is only an estimate. Each functional relaxes from the last one's structure, and stops once it's predicted to gain under 8 meV more (16 in r²SCAN, after its first step), so distances may be a few hundredths of an Å off its own minimum, or still the last one's. One k-point can split bonds that should be equal, by as much as 6% for a soft centre in a narrow gap, and so a splitting of that size doesn't show a real distortion. A guest's move off its site may be false too. Orbitals are Kohn–Sham ones at the supercell's one k-point, which misses the band edges, and count from that functional's own valence-band top with no correction for the cell's charge, so they aren't transition levels. The nearest atoms needn't all be bonded.", "host_band_edges_on_r²SCAN's_structure_with_the_mean_potentials_aligned": {"r²SCAN": {"valence_band_top_eV": 0.0, "conduction_band_bottom_eV": 4.29}, "HSE06": {"valence_band_top_eV": -0.7, "conduction_band_bottom_eV": 4.68}}, "host_static_permittivity_in_r²SCAN_principal_values": [15.5, 19.6, 21.4], "r²SCAN": {"moments_and_shares": "within VASP's atomic spheres", "nearest_atoms_of_the_replaced_atom_Å": {"O": [2.06, 2.07, 2.15, 2.16, 2.18, 2.26, 2.27]}, "by_charge": {"+1": {"nearest_atoms_Å": {"O": [2.19, 2.19, 2.25, 2.26, 2.3, 2.33, 2.36]}, "guest_off_its_site_Å": 0.19, "largest_move_of_a_host_atom_Å": 1.03, "the_cell's_moment_μB": 0, "highest_filled_orbital": {"eV": -0.04, "percent_on_the_guest": 1}, "lowest_empty_orbital": {"eV": 3.61, "percent_on_the_guest": 0}}, "0": {"nearest_atoms_Å": {"O": [2.19, 2.23, 2.28, 2.29, 2.3, 2.31, 2.35]}, "guest_off_its_site_Å": 0.12, "largest_move_of_a_host_atom_Å": 0.16, "percent_of_the_trapped_carrier_on_the_guest": 2}, "-1": {"no_atom_moved_in_this_functional": true, "nearest_atoms_Å": {"O": [2.19, 2.19, 2.26, 2.3, 2.32, 2.35, 2.36]}, "guest_off_its_site_Å": 0.04, "largest_move_of_a_host_atom_Å": 0.14, "the_cell's_moment_μB": 0, "highest_filled_orbital": {"eV": -0.02, "percent_on_the_guest": 0}, "lowest_empty_orbital": {"eV": 4.52, "percent_on_the_guest": 0}}}}, "HSE06": {"moments_and_shares": "Hirshfeld's and Voronoi's, in our DFT code", "nearest_atoms_of_the_replaced_atom_Å": {"O": [2.05, 2.06, 2.14, 2.16, 2.17, 2.26, 2.27]}, "by_charge": {"+1": {"nearest_atoms_Å": {"O": [2.26, 2.27, 2.31, 2.34, 2.37]}, "guest_off_its_site_Å": 0.2, "largest_move_of_a_host_atom_Å": 1.07, "the_cell's_moment_μB": 0, "highest_filled_orbital": {"eV": -0.04, "percent_on_the_guest": 0}, "lowest_empty_orbital": {"eV": 5.28, "percent_on_the_guest": 1}}, "-1": {"nearest_atoms_Å": {"O": [2.27, 2.31, 2.32, 2.36, 2.37]}, "guest_off_its_site_Å": 0.05, "largest_move_of_a_host_atom_Å": 0.16, "the_cell's_moment_μB": 0, "highest_filled_orbital": {"eV": -0.03, "percent_on_the_guest": 0}, "lowest_empty_orbital": {"eV": 5.69, "percent_on_the_guest": 0}}}}, "DD-RSH-CAM": {"moments_and_shares": "Hirshfeld's and Voronoi's, in our DFT code", "nearest_atoms_of_the_replaced_atom_Å": {"O": [2.05, 2.06, 2.13, 2.15, 2.16, 2.26, 2.28]}, "by_charge": {"+1": {"nearest_atoms_Å": {"O": [2.19, 2.25, 2.26, 2.32, 2.33, 2.36]}, "guest_off_its_site_Å": 0.2, "largest_move_of_a_host_atom_Å": 1.08, "the_cell's_moment_μB": 0, "highest_filled_orbital": {"eV": -0.03, "percent_on_the_guest": 0}, "lowest_empty_orbital": {"eV": 6.53, "percent_on_the_guest": 1}}, "-1": {"nearest_atoms_Å": {"O": [2.19, 2.27, 2.31, 2.32, 2.38, 2.38]}, "guest_off_its_site_Å": 0.06, "largest_move_of_a_host_atom_Å": 0.17, "the_cell's_moment_μB": 0, "highest_filled_orbital": {"eV": -0.02, "percent_on_the_guest": 0}, "lowest_empty_orbital": {"eV": 6.78, "percent_on_the_guest": 0}}}}}, "structure": {"host": {"relaxed_in": "r²SCAN", "relaxed_by": "our DFT code", "cell": {"a": 5.133, "b": 5.204, "c": 5.312, "alpha": 89.89, "beta": 80.57, "gamma": 89.85}, "sites": [["Hf", "2i", 0.2229, 0.4587, 0.2084], ["Zr", "2i", 0.2246, 0.0427, 0.7095], ["O", "2i", 0.0505, 0.7554, 0.9784], ["O", "2i", 0.052, 0.7403, 0.4782], ["O", "2i", 0.4289, 0.167, 0.3435], ["O", "2i", 0.4318, 0.3345, 0.8447]], "starting_structure": "an ordered model of a disordered alloy, made by putting other elements into a structure from the Materials Project or the Crystallography Open Database and relaxing it with the learned potential PET-OMat"}, "defect_in_r²SCAN": {"supercell_vectors_Å": [[-6.006, 5.199, -5.218], [-6.042, -5.209, -5.214], [-3.35, 0.023, 10.493]], "the_16_nearest_atoms_from_the_guest_by_charge_Å": {"+1": [["O", -0.69, -1.45, 1.49], ["O", 1.97, -0.9, -0.34], ["O", -1.12, -1.46, -1.3], ["O", 1.21, 1.88, -0.34], ["O", -0.96, 1.28, 1.65], ["O", -1.56, 1.32, -1.11], ["O", 1.11, 1.21, -1.69], ["Hf", -2.21, -2.48, 0.41], ["Zr", 2.66, -0.32, -2.22], ["Hf", -2.11, 2.77, 0.38], ["Zr", -1.72, -0.28, 3.04], ["Zr", -2.68, -0.31, -2.28], ["O", -3.38, -0.99, -0.38], ["Hf", -0.45, 2.41, -2.63], ["O", 1.28, -1.66, -2.95], ["Hf", 0.42, 2.41, 2.72]], "0": [["O", 1.94, -0.98, -0.28], ["O", -0.68, -1.51, 1.5], ["O", 1.31, 1.73, 0.71], ["O", -1.12, -1.57, -1.24], ["O", 0.81, 0.77, -2.01], ["O", -1.61, 1.29, -1.03], ["O", -1.08, 1.2, 1.7], ["Zr", 2.51, -0.35, -2.21], ["Hf", -2.21, -2.54, 0.45], ["Zr", -2.63, -0.33, -2.18], ["Hf", -2.16, 2.69, 0.44], ["O", -3.34, -0.97, -0.23], ["Hf", -0.4, 2.26, -2.63], ["Zr", -1.74, -0.35, 3.05], ["Hf", 0.48, 2.31, 2.67], ["O", 1.32, -1.89, -2.88]], "-1": [["O", 1.87, -1.09, -0.34], ["O", 1.22, 1.67, 0.73], ["O", -0.72, -1.55, 1.48], ["O", 0.76, 0.7, -2.05], ["O", -1.65, 1.23, -1.06], ["O", -1.16, -1.62, -1.25], ["O", -1.17, 1.14, 1.7], ["Zr", 2.46, -0.42, -2.23], ["Hf", 0.46, 2.22, 2.59], ["Hf", -2.24, -2.59, 0.44], ["Hf", -2.2, 2.63, 0.42], ["Hf", -0.44, 2.19, -2.65], ["Zr", -2.67, -0.4, -2.19], ["Zr", -1.79, -0.4, 3.04], ["O", -3.39, -1.03, -0.25], ["O", 2.15, -1.93, 2.3]]}}}, "notes": {"on all the methods": ["Charges from +1 to −1 were calculated, in a supercell of 72 atoms whose images lie 9.5 Å apart. There, at one mean-value k-point, away from Γ, VASP relaxed 59 defect structures with PBEsol, and then, with r²SCAN, the best at each charge that the defect held. A relaxation stops, often at its first step in the second functional, once it is predicted to gain under 4 meV more in the first or 8 meV in the second (16 after its first step), and that gain is counted. One that runs out of steps may have up to 50 meV left. The size correction (after Kumagai and Oba) uses a static permittivity of 16 to 21 by axis. Of the structures in PBEsol, 16 began from random distortions, at charges of +1 and −1, and eleven of these came to no usable end. Where PBEsol left other forms near the best there, the lowest few were relaxed in r²SCAN too. Last, at +1, 16 in PBEsol began with two of the host's O atoms joined. That stage found no clearly lower state that is counted.", "The 4f electrons of Gd are held in the core, so any band edge, level or trapping that they would bring is left out.", "The search didn't go past a charge of +1, at which two O are bonded to each other. Such a state can often take a further hole, so a higher charge may be stable.", "This Gd has no valence electron left to give once the defect's charge is −1, so at +1 the further holes are on the host's atoms.", "Only the nearest neighbours are listed, so longer bonds may be left out.", "Every value leaves out spin–orbit coupling, which in r²SCAN hardly changes the host's gap.", "The host was relaxed with its symmetry kept. On a coarser k-mesh that both codes took, VASP's gap with the supercell's PAW files differs from our DFT code's in HSE06 by −0.027 eV (−0.5%), and in DD-RSH-CAM by −0.047 eV (−0.7%). The conduction-band bottom is set by our DFT code's gap, so depths below it from VASP's cells would change by as much against VASP's own.", "DD-RSH-CAM's share of exact exchange comes from the electronic permittivity in r²SCAN, and wasn't made self-consistent. Fitted to the screening in the random-phase approximation on r²SCAN's bands, its inverse range is 1.49 Å⁻¹.", "The search can still miss a lower structure. In 91 settled defects of a random sample, twelve further random starting structures at each charge that they held lowered the least energy at some Fermi level by over 0.1 eV in 11, in r²SCAN's first supercell. The median of those falls was 0.4 eV (17% of the gap), and the largest 1.9 eV. Counting unstable charges too, 27 of 424 states fell by over 0.1 eV. This record's values include no such further random structures.", "To scale any error here, 0.1 eV is 1.9% of this crystal's gap in HSE06. The tests and other runs of ours that the methods' notes cite mostly used earlier builds of the programs."], "on r²SCAN": ["Aligned by the mean electrostatic potential, HSE06's valence-band top lies 0.70 eV below r²SCAN's, and its conduction-band bottom 0.39 eV above r²SCAN's, whose gap is 4.29 eV with the supercell's settings. Unless it is said below, a deep level stays put while those edges move, so its depth changes by that edge's shift.", "With r²SCAN, VASP also relaxed the states that are stable or nearly so in a larger supercell, of 144 atoms whose images lie 12.4 Å apart, and corrected them likewise. That changed their energies by +0.07 eV at +1, −0.02 eV at 0 with the hole trapped and −0.02 eV at −1. The results include those changes, while the structures and the relaxation that follows a capture are the first cell's. Any other charge takes the change of the nearest one that was repeated without a trapped carrier. Counting from the valence-band top, the first cell alone gave (+1/0) at 0.75 eV; (0/−1) at 0.76 eV.", "At the level (0/−1) the hole is localised on a single O (one with 1 Gd and 2 Hf neighbours). Its energy is taken from the orbital that it empties, in the distorted cell with that orbital filled, since r²SCAN would spread it out, and moves with the valence-band top from r²SCAN to HSE06.", "At a charge of −1, it has 7 O at 2.19 to 2.36 Å, where Zr had 7 O at 2.05 to 2.27 Å. At a charge of +1, it has 7 O at 2.19 to 2.36 Å, where Zr had 7 O at 2.05 to 2.27 Å, and one O atom has moved 1.0 Å off its site, and two O have formed a bond of 1.51 Å. At a charge of 0 the defect has the localised hole. 67% of its orbital is on one O, with 9% on another O nearby. The first O's 2 bonds to Hf, of 1.98 to 2.08 Å, lengthen by 0.11 Å, and its bond to Gd, of 2.19 Å, lengthens by 0.09 Å.", "At a charge of 0 the defect can capture an electron from the conduction-band bottom, which frees 4.61 eV. The atoms then move, by 2.7 amu^½ Å in mass-weighted distance, and give 1.05 eV to phonons, so the emission peaks at 3.56 eV. Of that relaxation, 0.33 eV is the correction for the cell's size, mostly for the ions' polarisation beyond it. The motion and its forces are only those within the cell. By the forces that set off that motion, the phonons' mean energy is 49 meV, and so the Huang–Rhys factor is 21. That makes the band 0.54 eV wide at half its height in the cold, and 0.62 eV at 300 K. The two states' parabolas cross 3.0 eV up, which is the classical barrier to capture without light. Any error in HSE06's gap passes into these energies. Stiff modes rule the phonons' mean energy, so the Huang–Rhys factor is a lower bound. This isn't the light of a transition within Gd's own d or f shells, which wasn't calculated. The electron is taken from its band's edge, though by this method it first traps itself in this crystal, by 0.17 eV, which would lower the zero-phonon line by as much. In our tests of an earlier version of this method in GaN, emission peaks were 0.15 to 0.9 eV too low, or 4 to 26% of its gap.", "By this method a hole also traps itself in the perfect crystal, by 0.35 eV, so no more than the rest of its depth binds it to the defect.", "O₂ is taken as no richer than at 1000 K and 1 bar, and all else is at 0 K. With the Fermi level less than 2.41 eV below the conduction-band bottom its energy is below zero, so it would form until it had pushed the Fermi level back.", "The charge 0 is stable by only 0.06 eV, which is within this method's error, so it may not be stable at all. HSE06 often makes so wide a gap too narrow, by a few tenths of an eV or, in the widest, by over 2 eV, so levels may lie further from one edge or both than is given, and one just inside the true gap may be missed. The edges' error also passes into the formation energies of charged states, and of those with a shallow or localised carrier.", "The chemical potentials rest on energies at 0 K in r²SCAN, by our DFT code, of the elements, the host and any competing phases, each relaxed within its symmetry and searched for lower magnetic states in small cells. Those phases were picked from lists of known and predicted crystals by earlier calculations and learned potentials' estimates, so one may have been missed. Unmeasured cells that seem to be only the host with a little of the guest weren't counted.", "The potentials depend on a compound of which our lists have no measured structure. If it isn't really so stable, the defect would usually cost less.", "In our DFT code's runs too the 4f electrons of Gd were held in the core, which can put a potential that is counted from the metal some tenths of an eV off.", "Between the charges +1 and −1 this Gd's Bader charge changes by only 0.01 e, so the carriers that make that difference probably lie mostly on the host's atoms."], "on HSE06": ["Our DFT code then relaxed the perfect cell and three of the defect's structures in HSE06, on the same lattice. The perfect cell's atoms moved by up to 0.02 Å, which gained 0.10 eV, and the defect's structures were given the same moves beforehand. The valence-band top and the gap of 5.45 eV are HSE06's by our DFT code for the crystal's own cell, whose atoms were relaxed likewise, but on a k-mesh and with its symmetry kept. That widened the gap by 0.07 eV.", "At each structure's end our DFT code searched for a lower electronic state, with the net spin free. The atoms were held in that search, so it can miss a state that is lower only once they have moved. For the states that count it found none more than 0.03 eV lower.", "With r²SCAN, VASP also relaxed the states that are stable or nearly so in a larger supercell, of 144 atoms whose images lie 12.4 Å apart, and corrected them likewise. That changed their energies by +0.07 eV at +1, −0.02 eV at 0 and −0.02 eV at −1. HSE06 wasn't run in that cell, and its energies at those charges are given the same changes. Any other charge takes the change of the nearest one that was repeated without a trapped carrier. Where its own hole is spread and not trapped, that state takes the change of the one without it.", "As the Fermi level rises through the gap, the defect's charge goes from +1 to −1. (+1/−1) lies 0.86 eV above the valence-band top and 4.59 eV below the conduction-band bottom. It takes more than one electron at once (negative U), and there the charge 0 lies 0.35 eV higher.", "Counting from the valence-band top, the study from r²SCAN's energies, in HSE06's gap of 5.38 eV on r²SCAN's structure, has (+1/0) at 0.66 eV; (0/−1) at 0.77 eV. That study's energy at a charge of 0 isn't plain r²SCAN's, whose self-interaction tends to spread a carrier. The trapped hole's energy is taken from its orbital, as calculated in the same structure without that carrier.", "At a charge of −1, it has 7 O at 2.20 to 2.37 Å, where Zr had 7 O at 2.04 to 2.27 Å. At a charge of +1, it has 7 O at 2.20 to 2.37 Å, where Zr had 7 O at 2.04 to 2.27 Å, and one O atom has moved 1.1 Å off its site, and two O have formed a bond of 1.47 Å.", "The defect's own relaxation in HSE06 gained 0.04 eV at +1, 0.02 eV at 0 and 0.01 eV at −1. With self-interaction taken out, the study in r²SCAN traps a hole 0.77 eV from the valence-band top, at a charge of 0. Methods can differ by half an eV or more on such a carrier, even on one structure.", "The following capture's numbers are only for information, and aren't settled, since one of its two states isn't counted as stable. At a charge of 0 the defect can capture an electron from the conduction-band bottom, which frees 4.94 eV. The atoms then move, by 2.9 amu^½ Å in mass-weighted distance, and give 1.21 eV to phonons, so the emission peaks at 3.74 eV. Of that relaxation, 0.35 eV is the correction for the cell's size, mostly for the ions' polarisation beyond it. The motion and its forces are only those within the cell. By the forces that set off that motion, the phonons' mean energy is 49 meV, and so the Huang–Rhys factor is 25. That makes the band 0.57 eV wide at half its height in the cold, and 0.66 eV at 300 K. The two states' parabolas cross 2.9 eV up, which is the classical barrier to capture without light. Any error in HSE06's gap passes into these energies. This capture is at the level (0/−1), 0.51 eV above the valence-band top and 4.94 eV below the conduction-band bottom. That isn't among the levels above, since the state at a charge of 0 misses being stable by 0.35 eV where it comes nearest. In that state, with one unpaired electron and 73% of the atoms' spin on one O, it has 7 O at 2.19 to 2.36 Å, where Zr had 7 O at 2.04 to 2.27 Å.", "HSE06 often makes so wide a gap too narrow, by a few tenths of an eV or, in the widest, by over 2 eV, so levels may lie further from one edge or both than is given, and one just inside the true gap may be missed."], "on DD-RSH-CAM": ["Our DFT code then relaxed the perfect cell and three of the defect's structures in DD-RSH-CAM, on the same lattice. The perfect cell's atoms moved by up to 0.06 Å, which gained 0.20 eV, and the defect's structures were given the same moves beforehand. The valence-band top and the gap of 6.53 eV are DD-RSH-CAM's by our DFT code for the crystal's own cell, whose atoms were relaxed likewise, but on a k-mesh and with its symmetry kept. That widened the gap by 0.14 eV. DD-RSH-CAM's share of exact exchange falls from 100% at short range to 21% at long range, which is the inverse of the crystal's electronic permittivity, and is half way between at 0.3 Å. Where a band edge is made of d levels whose shell isn't full, DD-RSH-CAM's gap can be far too wide: by 1 to 3 eV in the monoxides from MnO to NiO (Liu et al., 2020, J. Phys.: Condens. Matter 32, 015502). In our tests it is 0.7 eV too wide in TiO₂, whose shell is empty, and in LiCoO₂, whose cobalt has no moment, it is 6.5 eV where HSE06 gives 4.2.", "At each structure's end our DFT code searched for a lower electronic state, with the net spin free. The atoms were held in that search, so it can miss a state that is lower only once they have moved. For the states that count it found none more than 0.03 eV lower.", "With r²SCAN, VASP also relaxed the states that are stable or nearly so in a larger supercell, of 144 atoms whose images lie 12.4 Å apart, and corrected them likewise. That changed their energies by +0.07 eV at +1, −0.02 eV at 0 and −0.02 eV at −1. DD-RSH-CAM wasn't run in that cell, and its energies at those charges are given the same changes. Any other charge takes the change of the nearest one that was repeated without a trapped carrier. Where its own hole is spread and not trapped, that state takes the change of the one without it.", "As the Fermi level rises through the gap, the defect's charge goes from +1 to −1. (+1/−1) lies 1.56 eV above the valence-band top and 4.96 eV below the conduction-band bottom. It takes more than one electron at once (negative U), and there the charge 0 lies 0.19 eV higher.", "Counting from the valence-band top, the study from r²SCAN's energies, in HSE06's gap of 5.4 eV, has (+1/0) at 0.66 eV; (0/−1) at 0.77 eV. That puts (+1/0) 4.72 eV and (0/−1) 4.61 eV below HSE06's conduction-band bottom. That study's energy at a charge of 0 isn't plain r²SCAN's, whose self-interaction tends to spread a carrier. The trapped hole's energy is taken from its orbital, as calculated in the same structure without that carrier.", "At a charge of −1, it has 7 O at 2.19 to 2.38 Å, where Zr had 7 O at 2.04 to 2.28 Å. At a charge of +1, it has 7 O at 2.19 to 2.36 Å, where Zr had 7 O at 2.04 to 2.28 Å, and one O atom has moved 1.1 Å off its site, and two O have formed a bond of 1.45 Å.", "The defect's own relaxation in DD-RSH-CAM gained 0.07 eV at +1, 0.07 eV at 0 and 0.03 eV at −1. With self-interaction taken out, the study in r²SCAN traps a hole 0.77 eV from the valence-band top, at a charge of 0. Methods can differ by half an eV or more on such a carrier, even on one structure.", "The following capture's numbers are only for information, and aren't settled, since one of its two states isn't counted as stable. At a charge of 0 the defect can capture an electron from the conduction-band bottom, which frees 5.15 eV. The atoms then move, by 3.3 amu^½ Å in mass-weighted distance, and give 1.37 eV to phonons, so the emission peaks at 3.78 eV. Of that relaxation, 0.36 eV is the correction for the cell's size, mostly for the ions' polarisation beyond it. The motion and its forces are only those within the cell. By the forces that set off that motion, the phonons' mean energy is 48 meV, and so the Huang–Rhys factor is 29. That makes the band 0.60 eV wide at half its height in the cold, and 0.71 eV at 300 K. The two states' parabolas cross 2.6 eV up, which is the classical barrier to capture without light. Any error in DD-RSH-CAM's gap passes into these energies. This capture is at the level (0/−1), 1.38 eV above the valence-band top and 5.15 eV below the conduction-band bottom. That isn't among the levels above, since the state at a charge of 0 misses being stable by 0.19 eV where it comes nearest. In that state, with one unpaired electron and 83% of the atoms' spin on one O, it has 7 O at 2.19 to 2.37 Å, where Zr had 7 O at 2.04 to 2.28 Å."]}, "run_times": ["HSE06 single point, with a search for lower states, in our DFT code, 2 runs (72 atoms): 162 to 518 s each on 8 vCPUs (AMD EPYC).", "HSE06 relaxation, with a search for lower states, in our DFT code, 4 runs (72 atoms): 307 to 2,243 s each on 8 vCPUs (AMD EPYC, Intel Xeon).", "HSE06 band edges of the host in our DFT code (12 atoms): 26 s on 16 vCPUs (AMD EPYC).", "HSE06 relaxation of the host's own cell in our DFT code (12 atoms): 180 s on 8 vCPUs (Intel Xeon).", "HSE06 band edges of the host in our DFT code (12 atoms): 40 s on 8 vCPUs (AMD EPYC).", "DD-RSH-CAM single point, with a search for lower states, in our DFT code, 2 runs (72 atoms): 248 to 738 s each on 8 vCPUs (AMD EPYC).", "DD-RSH-CAM relaxation, with a search for lower states, in our DFT code, 4 runs (72 atoms): 609 to 1,684 s each on 8 vCPUs (AMD EPYC, Intel Xeon).", "DD-RSH-CAM band edges of the host in our DFT code (12 atoms): 32 s on 16 vCPUs (AMD EPYC).", "DD-RSH-CAM relaxation of the host's own cell in our DFT code (12 atoms): 278 s on 8 vCPUs (Intel Xeon).", "DD-RSH-CAM band edges of the host in our DFT code (12 atoms): 132 s on 8 vCPUs (AMD EPYC).", "HSE06 single point of a reference in our DFT code, 2 runs (2 atoms): 27 to 41 s each on 8 vCPUs (AMD EPYC).", "r²SCAN single point, with a search for lower states, in our DFT code, 4 runs (72 atoms): 38 to 67 s each on 8 vCPUs (AMD EPYC, Intel Xeon).", "r²SCAN single point of a reference in our DFT code, 2 runs (2 atoms): 6 to 8 s each on 8 vCPUs (AMD EPYC)."]}